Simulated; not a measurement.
{"formula": "CaZn(SO4)2", "space_group": "C2/m", "property": "dielectric response", "method": {"name": "r²SCAN perturbation theory, at 0 K", "program": "dft", "known_error": "In our tests against measurements, in r²SCAN, electronic permittivities of main-group and closed-shell compounds were typically 4% too high (65 crystals)."}, "notes": ["The indices and the reflectance, at normal incidence, hold well below the gap and above the vibrations, and the polarisability is by Clausius and Mossotti's relation. A single permittivity is a mean over directions, and the single index and the reflectance follow from the mean electronic permittivity. The principal indices are listed lowest first, and the birefringence is their spread.", "Tensors have x along a and y in the plane of a and b, and a Born tensor is that of the atom at its site's listed position, with a row for each direction of the field. An element's sites are numbered in the structure's order.", "The listed frequencies are harmonic, at Γ and transverse, with each degenerate set given once, and a negative one is imaginary. Stability away from Γ wasn't calculated.", "The remaining notes are on the crystal's structure and ground state.", "The gap in r²SCAN is typically 20 to 30% too narrow, by our tests."], "caution": "Some of these results are doubtful; see the notes after them.", "structure": {"cell": {"a": 7.987, "b": 5.249, "c": 7.062, "beta": 92.79}, "sites": [["Ca", "2a", 0, 0, 0], ["Zn", "2c", 0, 0, 0.5], ["S", "4i", 0.3626, 0, 0.7288], ["O", "4i", 0.2468, 0, 0.5628], ["O", "4i", 0.2806, 0, 0.9106], ["O", "8j", 0.0287, 0.2682, 0.276]], "relaxed_in": "r²SCAN", "starting_structure": "a calculated one, made by putting other elements into a structure from the Materials Project or the Crystallography Open Database and relaxing it with the learned potential PET-OMat"}, "values": {"static_permittivity": null, "electronic_permittivity": 2.67, "ionic_permittivity": null, "refractive_index": 1.63, "principal_refractive_indices": [1.626, 1.63, 1.641], "birefringence": 0.015, "reflectance_below_the_gap": 0.058, "electronic_polarisability_Å3_per_formula_unit": 12.6, "static_permittivity_tensor": null, "electronic_permittivity_tensor": [[2.65, 0, -0.01], [0, 2.69, 0], [-0.01, 0, 2.65]], "born_charges_e": [{"site": "Ca", "mean": 2.56, "tensor": [[2.46, 0, 0.2], [0, 2.51, 0], [-0.32, 0, 2.72]]}, {"site": "Zn", "mean": 2.52, "tensor": [[2.6, 0, -0.36], [0, 2.62, 0], [0.34, 0, 2.36]]}, {"site": "S", "mean": 3.72, "tensor": [[3.64, 0, 0.23], [0, 3.99, 0], [-0.15, 0, 3.53]]}, {"site": "O1", "mean": -1.45, "tensor": [[-1.81, 0, -0.78], [0, -0.92, 0], [-0.67, 0, -1.61]]}, {"site": "O2", "mean": -1.53, "tensor": [[-1.65, 0, 0.59], [0, -1.04, 0], [0.71, 0, -1.89]]}, {"site": "O3", "mean": -1.64, "tensor": [[-1.35, -0.79, 0.02], [-0.77, -2.29, 0.06], [0.05, 0.07, -1.29]]}], "infrared_active_frequencies_cm-1": [-46, 102, 135, 162, 186, 210, 215, 285, 297, 452, 478, 590, 594, 656, 994, 1035, 1105, 1178], "permittivity_that_each_adds": null, "other_optical_frequencies_cm-1": [133, 137, 156, 171, 248, 299, 439, 483, 593, 595, 674, 1000, 1019, 1108, 1240], "highest_polar_longitudinal_frequency_cm-1": 1269}, "ground_state": {"method": "r²SCAN", "program": "dft", "energy_above_hull_meV_per_atom": 16, "magnetic_order": "none"}, "notes_on_the_results": {"notes": ["The static permittivity is too unsure to count as a result. A vibration at Γ is imaginary, at 46i cm⁻¹, so in r²SCAN the crystal would distort, unless zero-point motion or heat holds it. The ions' response holds only at a minimum. Moving the atoms along the vibration at 46i cm⁻¹ would lower the space group to C2. From the electrons and the real vibrations alone, the static permittivity would be 9.55 along b, and from 6.30 to 6.71 in the plane of a and c, with a mean of 7.52. That leaves out a polar vibration that came out imaginary or at zero, so a real crystal's value may be far higher for a field along that vibration's dipole.", "The lowest optical vibration's kinetic energy is 69% O and 30% Ca, and the highest one's 56% O and 44% S.", "By site, the lowest vibration's kinetic energy is 34% O3, 32% O2 and 30% Ca.", "The structure's symmetry forbids piezoelectricity."]}, "run_times": {"this_property": ["r²SCAN DFPT Γ-point phonons, permittivity and Born charges with their ground state (12 atoms, 60 k-points, further k-points of its own for the field's response): 13 s on 16 vCPUs (AMD EPYC)."]}}